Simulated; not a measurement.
{"formula": "BaTi6O13", "space_group": "P-1", "property": "band gap", "method": {"name": "HSE06, without phonons or spin–orbit coupling, but for the values that name the coupling", "program": "dft", "known_error": "In our tests on 35 oxides of early transition metals to which it gave over 4 eV, HSE06's gap was always wider than the measured one, mostly an edge of absorption, by 1.0 eV on average."}, "notes": ["Coordinates of k are in the reciprocal axes of the conventional cell."], "structure": {"cell": {"a": 7.481, "b": 7.538, "c": 9.893, "alpha": 72.44, "beta": 74.54, "gamma": 60.99}, "sites": [["Ba", "2i", 0.1756, 0.0313, 0.1307], ["Ti", "2i", 0.092, 0.1554, 0.503], ["Ti", "2i", 0.1812, 0.3716, 0.7517], ["Ti", "2i", 0.255, 0.5079, 0.2793], ["Ti", "2i", 0.2907, 0.5411, 0.981], ["Ti", "2i", 0.3691, 0.7247, 0.5029], ["Ti", "2i", 0.4218, 0.9165, 0.7682], ["O", "2i", 0.0472, 0.4147, 0.3743], ["O", "2i", 0.0628, 0.6754, 0.1405], ["O", "2i", 0.1017, 0.8739, 0.5995], ["O", "2i", 0.1301, 0.5421, 0.8721], ["O", "2i", 0.1909, 0.7116, 0.3767], ["O", "2i", 0.2236, 0.1513, 0.6397], ["O", "2i", 0.2406, 0.8288, 0.8905], ["O", "2i", 0.3317, 0.9899, 0.3875], ["O", "2i", 0.3442, 0.2924, 0.1395], ["O", "2i", 0.3734, 0.1309, 0.853], ["O", "2i", 0.3817, 0.4457, 0.6092], ["O", "2i", 0.4446, 0.5827, 0.117], ["O", "2i", 0.4827, 0.2763, 0.3665]], "relaxed_in": "r²SCAN", "starting_structure": "a measured one from the Crystallography Open Database"}, "values": {"band_gap_eV": 4.31, "gap_type": "indirect, but nearly direct", "valence_top_at": "zone-boundary point k = (0, 0, 0.5)", "conduction_bottom_at": "zone-boundary point k = (0.5, 0.5, 0)", "least_direct_gap_eV": 4.33, "least_direct_gap_at": "zone-boundary point k = (0, 0, 0.5)", "band_gap_with_spin_orbit_eV": 4.31}, "ground_state": {"method": "r²SCAN", "program": "dft", "energy_above_hull_meV_per_atom": 1, "band_gap_eV": 3.14, "magnetic_order": "none"}, "notes_on_the_results": {"notes": ["Spin–orbit coupling doesn't change the gap in r²SCAN on this structure, and so is taken not to change HSE06's."]}, "run_times": {"this_property": ["HSE06 single point with band energies (40 atoms, 18 k-points, bands at 4 k-points): 3.7 min on 16 vCPUs (AMD EPYC).", "r²SCAN+SOC single point with band energies (40 atoms, 3×3×3 k-mesh, with a search for the band edges): 66 min on 16 vCPUs (AMD EPYC).", "Together these used 19 vCPU-hours.", "Of these, the runs added for a study of the band edges with spin–orbit coupling used 18 vCPU-hours."]}}